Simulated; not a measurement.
{"formula": "VSnSb", "space_group": "Fddd", "property": "electric field gradients and quadrupole couplings", "method": {"name": "r²SCAN", "program": "dft", "known_error": "In our tests on 74 crystals, none a known magnet or with a U, 83 quadrupole couplings lay typically 10% from the measured ones, but small ones can be far off, and in four salts with nearly degenerate d orbitals Fe's Mössbauer splittings were mostly 1.6 to 3 times too large."}, "notes": ["The gradients are for atoms at rest. Vzz is the tensor's principal value of largest size. A coupling is the size of eQVzz/h, for the isotope's tabulated quadrupole moment Q (Stone, IAEA, INDC(NDS)-0833, 2021).", "Spin–orbit coupling is left out, which can move the gradients at and beside Sn and Sb. In our tests it moved some heavy elements' by next to nothing, and Bi's in Bi₂Se₃ by over half.", "The gradients are those of the magnetic state, whose order, uneven filling of the orbitals or slight distortion can give a site a gradient or an asymmetry that the structure's symmetry forbids. Where it makes a site's atoms differ, the largest is given. An NQR line leaves out the hyperfine field of that order, which would split it.", "The remaining notes are on the crystal's structure and ground state.", "r²SCAN puts grey tin, the reference for Sn, about 0.1 eV per atom too far below white tin, the metal (against the real difference in Mehl et al., arXiv:2010.07168). So a metal's formation energy can be about 0.1 eV too high for each Sn atom, as our fit to measured intermetallics also finds, with a wide scatter. That changes its energy above the hull only where elemental Sn is a competing phase.", "r²SCAN can give a metal moments that are too large, or that the real one lacks, and can choose the wrong order."], "caution": "Some of these results are doubtful; see the notes after them.", "values": {"sites": {"V": {"Vzz_1e21_V_per_m2": -2.85, "asymmetry": 0.79, "isotope": "51V", "quadrupole_coupling_size_MHz": 3.58, "highest_NQR_line_MHz": 0.715}, "Sn": {"Vzz_1e21_V_per_m2": -21.2, "asymmetry": 0.23}, "Sb": {"Vzz_1e21_V_per_m2": -15.2, "asymmetry": 0.63, "Vzz_axis": "at 35° to its shortest bond (to V)", "isotope": "121Sb", "quadrupole_coupling_size_MHz": 199, "highest_NQR_line_MHz": 56.0}}}, "structure": {"origin_choice": 2, "cell": {"a": 5.372, "b": 9.464, "c": 19.139}, "sites": [["V", "16g", 0.125, 0.125, 0.2513], ["Sn", "16f", 0.125, 0.2912, 0.125], ["Sb", "16g", 0.125, 0.125, 0.5478]], "relaxed_in": "r²SCAN", "starting_structure": "a calculated one from the Open Quantum Materials Database"}, "ground_state": {"method": "r²SCAN", "program": "dft", "energy_above_hull_meV_per_atom": 91, "magnetic_order": "antiferromagnetic"}, "notes_on_the_results": {"notes": ["By Löwdin's projections, Sb's p orbital along the axis of Vzz holds 1.22 electrons, and the two across it 1.07 each on average. These counts move charge from anions to cations, so they compare only between sites with like neighbours, and to about 0.03 electron. In our tests an imbalance of under 0.2 electron followed the gradient poorly.", "At V and Sn, a coarser mesh of k-points may change the gradient by up to a quarter, or by 0.04 × 10²¹ V/m² where it is small."]}, "run_times": {"this_property": ["r²SCAN single point with electric field gradients, 2 runs (12 atoms, spin-polarised): 2.2 min (768 k-points) and 2.7 min (384 k-points) on 16 vCPUs.", "r²SCAN single point (12 atoms, 384 k-points, spin-polarised): 95 s on 16 vCPUs (AMD EPYC).", "Together these used 1.7 vCPU-hours."]}}